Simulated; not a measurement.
{"formula": "Mn4GeAs3", "space_group": "Pmm2", "property": "magnetic moments under pressure", "method": {"name": "r²SCAN, from cells of slightly less and more volume with the shape and atoms relaxed, at 0 K", "program": "dft", "known_error": "In our tests of r²SCAN on three strongly magnetic metals, the net moment's fall with pressure was within 12% of the measured one in two of them, but three times too small in YFe₂, and in 29 crystals whose d ln m/d ln V was 1 or more, another meta-GGA found no magnetic order in half, and typically differed by a factor of two in the rest."}, "notes": ["r²SCAN can give V, Cr or Mn moments that are too large, or that the real metal lacks, and may then make it far too soft. In one test, on ten metals in which a third or more of the atoms were of those elements and had at least 1 μB, three bulk moduli were 24 to 43% below the measured ones, and the rest within 18%.", "The remaining notes are on the crystal's structure and ground state.", "r²SCAN can give a metal moments that are too large, or that the real one lacks, and can choose the wrong order.", "r²SCAN's large moments on Mn made several metals' volumes over 5% too large in our tests."], "values": {"log_moment_slope_with_log_volume": 0.84, "hydrostatic_bulk_modulus_GPa": 67.2}, "structure": {"cell": {"a": 3.723, "b": 5.7, "c": 6.435}, "sites": [["Mn", "2g", 0, 0.2502, 0], ["Mn", "2h", 0.5, 0.2479, 0.5007], ["Ge", "1a", 0, 0, 0.3335], ["As", "1b", 0, 0.5, 0.6641], ["As", "1c", 0.5, 0, 0.8345], ["As", "1d", 0.5, 0.5, 0.1695]], "relaxed_in": "r²SCAN", "starting_structure": "a guess, made by putting other elements into another crystal's structure, and relaxing or resizing it with learned potentials"}, "ground_state": {"method": "r²SCAN", "program": "dft", "energy_above_hull_meV_per_atom": 12, "magnetic_order": "ferromagnetic"}, "notes_on_the_results": {"notes": ["With 2% less and more volume (steps of 0.02 in ln V), and the shape and atoms relaxed, in the same magnetic order, the pressure changes by +1.38 and −1.31 GPa, which is a bulk modulus of 67.2 GPa. Each 1% of volume changes a by 0.29%, b by 0.41% and c by 0.30%.", "The integral of the spin density's size, which is 2.05 μB per atom, changes by −1.72% when squeezed and by +1.64% when stretched, so d ln m/d ln V is 0.84. The net moment changes by −0.226 and +0.204 μB per formula unit."]}, "run_times": {"this_property": ["r²SCAN relaxation in a fixed cell, 6 runs (8 atoms, 672 k-points, spin-polarised): from 22 s (1 step) to 40 s (3 steps) on 16 vCPUs (AMD EPYC), summing to 3.2 min."]}}